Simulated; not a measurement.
{"formula": "GeO2", "space_group": "P3_121", "property": "relaxed structure and ground state", "method": {"name": "LAK", "program": "VASP 6.6.1", "in_general": "The crystal is relaxed with density functional theory in VASP, a plane-wave PAW code, using LAK, a meta-GGA functional, with spin. DFT starts from a learned potential's guess (PET-MAD or PET-OMat) where that lies near the starting structure, and from the starting structure too where the guess goes far. A few collinear magnetic orders are tried wherever a moment survives, and the relaxation keeps the starting symmetry unless such an order lowers it. All this is at 0 K, for perfectly ordered crystals, without zero-point energy, spin–orbit coupling, a Hubbard U or long-range dispersion forces. VASP gives the energies, forces and stresses, and our own optimiser moves the atoms and the cell, with the stress corrected for the finite cutoff."}, "structure": {"cell": {"a": 5.023, "c": 5.696}, "sites": [["Ge", "3a", 0.4493, 0, "1/3"], ["O", "6c", 0.0913, 0.6954, 0.4224]], "relaxed_in": "LAK", "starting_structure": "a measured one from the Crystallography Open Database", "before_relaxation": {"space_group": "P3_121", "cell": {"a": 4.989, "c": 5.653}, "sites": [["Ge", "3a", 0.4512, 0, "1/3"], ["O", "6c", 0.0952, 0.6978, 0.4238]]}}, "values": {"volume_Å3_per_atom": 13.83, "density_g_per_cm3": 4.19, "formation_energy_eV_per_atom": -1.787, "band_gap_eV": 4.09, "least_direct_gap_eV": 4.15, "magnetic_order": "none"}, "measured": ["Measured at 298 K: a = 4.989 Å and c = 5.653 Å (Lignie et al., Journal of Applied Crystallography, 2012; COD 2300365). The relaxed volume is 2.1% larger. In the measured cell, the relaxed fractional coordinates put every atom within 0.02 Å of its measured place."], "notes_on_the_results": {"notes": ["Relaxed GeO₂: space group P3_121, 9 atoms in the primitive cell, 13.83 Å³ per atom, 4.19 g/cm³", "Neighbours: Ge has 4 O at 1.76 Å [GeO₄ tetrahedron, angles 106 to 113°]. O has 2 Ge at 1.76 Å (129° apart). The shortest Ge–Ge distance is 3.18 Å.", "Formation energy: −1.787 eV per atom, from Ge (space group Fd-3m) and O₂ molecules.", "Magnetism: no moments survive from a start with parallel spins.", "Band gap (LAK): 4.09 eV, indirect, from K to Γ. The least direct gap is 4.15 eV, at Γ."]}, "run_times": {"this_calculation": ["VASP, LAK single point, 2 runs (9 atoms): 92 s (4×4×4 k-mesh, spin-polarised, light settings) and 2.6 min (180 k-points) on 4 vCPUs (AMD EPYC).", "The learned potential PET-OMat, finite-difference Hessian to precondition DFT's relaxation (9 atoms): 10 s on 4 vCPUs (AMD EPYC).", "VASP, LAK relaxation (9 atoms, 4×4×4 k-mesh, 5 steps): 4.1 min on 4 vCPUs (AMD EPYC).", "VASP, LAK single point with band energies, 2 runs (9 atoms, 100 k-points): 2.1 min (bands at 7 k-points) and 4.7 min (bands at 82 k-points) on 4 vCPUs (AMD EPYC).", "Together these used 61 vCPU-minutes."]}}